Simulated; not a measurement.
{"material": "amorphous SiO₂/largely crystalline HfO₂ with an oxide layer of 75% U and 25% Be", "family": "dipole layers between amorphous silica and largely crystalline hafnia", "design": {"dopant": "Be", "codopant": "U", "share": 75}, "added_cations_1e14_per_cm2": {"Be": 1.81, "U": 5.44}, "method": "Learned potentials made this structure. NEP89 quenched the two films, and PET-MAD relaxed them, and then, with every mass set to 25 u, melted the middle of the stack at 5000 K, held it at 3200 K for 4.5 ps, cooled it to 1400 K in 9 ps and then to 100 K, and relaxed it. r²SCAN at 500 eV (PAW, Γ point, dipole correction) then relaxed it for up to 12 steps, towards 0.12 eV/Å. Atoms tagged 0 stayed where the potentials put them, and those tagged 2 moved as one body. The undoped stacks' and crystalline oxides' values were calculated beforehand in the DFT code, with the same PAW files. A threshold shift is the vacuum step of a blank, which is the same stack with a layer of HfO₂, less this stack's.", "check_against_measurements": "This method missed its check: for six elements, differences between mean shifts were 0.32 V off, where 0.25 was allowed and predicting no change gives 0.44. That supports a large change's direction, and not its size. The other quantities are unchecked. No measured shift was compared for Be. No measured shift was compared for U.", "limits": "There is no silicon channel, gate metal or fixed charge, and the layer was put at the interface by hand. The potentials have no explicit long-range electrostatics. PET-MAD's energies favour large dipoles more than r²SCAN's do, so it probably exaggerates differences between layers. The slab's free faces can set its gap. The melt's height is fixed by an assumed volume for each oxide, which the added thickness mostly repeats.", "note": "This is one small glass. Its step scatters from glass to glass by 0.6 to 1.2 V, depending on the layer, so only the mean of many is a prediction. A state's shares are as the DFT code divides it among the atoms, and another division would give other shares.", "zero_of_the_shifts": "The blank only adds HfO₂ to HfO₂, which should shift nothing, yet its vacuum step lies 0.26 ± 0.05 V from that of the stack with no layer, for an unknown cause. So the zero of these shifts is unsure by about that much, and those from the blank were mostly more negative than the measured ones. This layer's mean shift is negative from the blank and positive from the stack with no layer, so the calculation doesn't show which way it moves a threshold.", "threshold_shift_of_all_cells_V": {"mean": -0.044, "standard_error": 0.062, "cells": 123, "mean_from_the_stack_with_no_layer": 0.228}, "r2SCAN": {"vacuum_step_hafnia_less_silica_eV": -1.721, "slab_gap_eV": 1.923, "highest_filled_state_shares": {"Si": 0.0, "O": 0.95, "Hf": 0.04, "U": 0.01, "Be": 0.0}, "lowest_empty_state_shares": {"Si": 0.0, "O": 0.08, "Hf": 0.0, "U": 0.92, "Be": 0.0}, "threshold_shift_V": 0.12, "largest_force_left_eV_per_angstrom": 0.097, "dopants": {"Be": {"effective_coordination_number": 2.87, "oxygen_bond_angstrom": 1.519, "share_of_its_oxygens_on_Si": 0.5, "share_of_its_oxygens_on_Hf": 0.17}, "U": {"effective_coordination_number": 4.19, "oxygen_bond_angstrom": 1.998, "share_of_its_oxygens_on_Si": 0.07, "share_of_its_oxygens_on_Hf": 0.67}}, "Si_O_Si_bridges": 44, "oxygens_on_one_Si": 8, "O_O_bonds": 0}, "structure_from_the_learned_potentials": {"cell_angstrom": [10.5, 10.5, 30.0], "elements": "Si Si Si Si O Si O O O O O O O O Si O Si O O O O Si Si O Si O Si Si O Si O Si O O Si O O Si Si O Si O O O Si O Si O O O O O O O O Si O O O Si O O O O O O Si O O O Si O O O O Hf Hf Hf O O Hf O Hf O Hf O O Hf O O Hf Hf O O Hf Hf O O Hf Hf O O O O Hf O O Hf O Hf O O Hf O O O O O O O Hf O O O O Hf Hf O O O O O Hf Hf O O O O O O O O Hf Hf U O O O O Be U O O U O O O U O Be O O O U O U O O O O O O", "tags": "1011010101001010100110011001000000101001000111001101111100101101010111101222222221111221111221211111112211122121212122121112112122111222121222221111111111111111111111111111", "positions_angstrom": [[2.653, 0.978, 12.774], [0.029, 0.477, 6.365], [3.83, 3.475, 12.35], [1.247, 1.006, 9.97], [0.359, 4.674, 5.726], [8.952, 2.252, 11.071], [9.82, 3.483, 7.748], [7.653, 1.297, 11.047], [0.684, 6.24, 7.936], [6.42, 9.688, 11.887], [0.181, 1.954, 5.714], [3.672, 9.9, 8.017], [1.654, 8.724, 12.044], [10.15, 7.222, 5.737], [4.354, 4.103, 9.584], [7.643, 7.976, 5.815], [10.32, 6.075, 9.302], [6.54, 6.491, 7.613], [8.519, 3.264, 5.445], [5.883, 10.46, 9.472], [3.696, 5.904, 16.409], [5.299, 6.483, 8.625], [2.772, 0.63, 7.416], [10.146, 7.146, 12.832], [7.096, 10.362, 10.589], [7.267, 3.893, 7.667], [9.726, 9.904, 8.886], [1.83, 4.871, 10.92], [4.418, 3.445, 8.116], [9.18, 8.419, 6.242], [9.658, 9.838, 5.566], [4.358, 3.107, 6.546], [4.987, 6.878, 5.534], [2.139, 1.494, 8.644], [7.954, 2.322, 13.849], [1.559, 10.446, 6.574], [2.755, 7.618, 14.742], [0.732, 6.16, 6.306], [6.57, 6.749, 6.025], [5.258, 7.976, 9.19], [3.713, 6.039, 6.197], [9.44, 8.628, 7.861], [3.912, 6.239, 7.801], [4.592, 3.213, 10.918], [4.623, 9.448, 9.27], [4.222, 7.646, 12.531], [8.556, 4.02, 8.622], [9.779, 0.637, 7.81], [0.802, 2.436, 20.047], [4.27, 0.032, 21.068], [2.232, 6.563, 5.804], [10.398, 1.804, 10.45], [5.44, 5.314, 9.71], [2.274, 1.048, 11.206], [8.41, 3.397, 10.077], [0.729, 7.422, 11.724], [7.074, 5.351, 5.374], [8.817, 5.601, 8.945], [9.101, 2.565, 12.667], [9.993, 3.36, 6.137], [0.382, 4.816, 10.217], [3.824, 2.058, 13.136], [3.708, 4.437, 5.849], [0.66, 10.013, 9.635], [3.584, 1.677, 6.457], [1.916, 6.292, 11.666], [7.146, 3.866, 6.043], [2.871, 4.718, 9.709], [3.623, 9.342, 10.517], [8.457, 9.774, 9.885], [3.275, 8.807, 11.984], [5.812, 2.971, 5.812], [2.272, 0.949, 16.352], [0.744, 6.509, 24.573], [7.747, 6.509, 24.566], [4.247, 10.39, 23.095], [5.996, 2.555, 24.196], [7.746, 10.392, 23.097], [5.996, 4.025, 22.803], [9.499, 6.554, 22.61], [9.496, 2.554, 24.202], [5.949, 3.93, 19.801], [8.067, 2.5, 17.3], [3.641, 8.958, 16.89], [5.756, 10.236, 13.731], [5.998, 6.553, 22.61], [9.497, 4.026, 22.812], [0.682, 4.256, 19.057], [5.65, 10.433, 18.849], [2.512, 10.476, 18.942], [9.519, 1.137, 20.394], [7.747, 5.14, 23.093], [7.742, 3.702, 24.623], [4.498, 7.725, 20.423], [0.747, 5.142, 23.098], [2.581, 1.261, 20.469], [9.501, 8.362, 19.221], [5.75, 8.581, 14.676], [9.389, 6.768, 20.474], [0.979, 9.07, 19.327], [2.274, 7.532, 18.723], [9.507, 5.566, 18.816], [2.493, 1.306, 22.613], [2.495, 9.278, 22.812], [6.028, 5.992, 20.481], [0.76, 10.5, 20.966], [9.032, 5.456, 14.706], [0.744, 10.392, 23.098], [5.998, 1.302, 22.613], [5.819, 9.205, 20.425], [2.493, 6.557, 22.615], [5.368, 5.944, 18.474], [4.246, 5.141, 23.094], [0.619, 8.72, 17.25], [4.248, 6.507, 24.568], [7.709, 4.493, 17.007], [9.496, 9.277, 22.807], [4.247, 3.7, 24.621], [4.98, 0.612, 15.547], [5.997, 9.275, 22.806], [6.086, 1.922, 19.78], [7.204, 7.717, 20.259], [7.883, 5.38, 21.04], [0.746, 1.26, 24.573], [2.63, 4.846, 19.142], [1.998, 7.132, 16.703], [2.496, 2.554, 24.198], [10.05, 0.235, 18.668], [7.745, 8.951, 24.623], [0.743, 8.952, 24.624], [7.653, 0.157, 20.89], [0.646, 5.276, 20.849], [2.637, 6.533, 20.457], [2.495, 7.805, 24.2], [4.247, 8.949, 24.622], [0.747, 3.702, 24.626], [4.029, 2.268, 19.595], [7.747, 1.26, 24.572], [1.36, 1.059, 13.671], [4.246, 1.258, 24.567], [2.496, 4.027, 22.809], [9.496, 1.306, 22.616], [5.997, 7.803, 24.196], [9.495, 7.804, 24.196], [9.143, 9.394, 17.253], [0.874, 7.737, 20.812], [2.247, 3.774, 12.034], [8.758, 2.541, 15.278], [6.089, 5.874, 14.632], [5.919, 4.527, 13.808], [0.534, 1.915, 15.462], [7.884, 0.377, 17.094], [1.169, 3.553, 15.129], [4.536, 4.32, 18.004], [7.385, 0.812, 13.934], [10.196, 0.266, 15.716], [0.982, 5.435, 17.328], [4.469, 6.862, 14.549], [3.629, 3.046, 17.096], [10.074, 6.548, 14.169], [6.764, 3.352, 13.691], [0.008, 7.39, 10.24], [4.471, 4.646, 13.244], [3.976, 0.326, 17.205], [3.604, 10.118, 12.992], [9.407, 5.497, 16.588], [6.08, 2.366, 17.795], [10.071, 3.178, 17.47], [8.196, 2.29, 19.381], [0.342, 6.821, 15.483], [4.188, 5.314, 21.089], [8.488, 7.668, 16.651]]}, "structure_after_r2SCAN": {"cell_angstrom": [10.5, 10.5, 30.0], "elements": "Si Si Si Si O Si O O O O O O O O Si O Si O O O O Si Si O Si O Si Si O Si O Si O O Si O O Si Si O Si O O O Si O Si O O O O O O O O Si O O O Si O O O O O O Si O O O Si O O O O Hf Hf Hf O O Hf O Hf O Hf O O Hf O O Hf Hf O O Hf Hf O O Hf Hf O O O O Hf O O Hf O Hf O O Hf O O O O O O O Hf O O O O Hf Hf O O O O O Hf Hf O O O O O O O O Hf Hf U O O O O Be U O O U O O O U O Be O O O U O U O O O O O O", "tags": "1011010101001010100110011001000000101001000111001101111100101101010111101222222221111221111221211111112211122121212122121112112122111222121222221111111111111111111111111111", "positions_angstrom": [[2.72, 0.912, 12.738], [0.029, 0.477, 6.365], [3.873, 3.39, 12.279], [1.252, 0.982, 9.96], [0.359, 4.674, 5.726], [8.969, 2.239, 11.06], [9.82, 3.483, 7.748], [7.66, 1.296, 11.039], [0.684, 6.24, 7.936], [6.414, 9.7, 11.868], [0.181, 1.954, 5.714], [3.672, 9.9, 8.017], [1.698, 8.651, 11.968], [10.15, 7.222, 5.737], [4.374, 4.121, 9.573], [7.643, 7.976, 5.815], [10.338, 6.027, 9.295], [6.54, 6.491, 7.613], [8.519, 3.264, 5.445], [5.914, 10.463, 9.437], [3.826, 6.061, 16.337], [5.299, 6.483, 8.625], [2.772, 0.63, 7.416], [10.059, 7.357, 12.851], [7.105, 10.364, 10.568], [7.267, 3.893, 7.667], [9.726, 9.904, 8.886], [1.816, 4.82, 10.974], [4.418, 3.445, 8.116], [9.18, 8.419, 6.242], [9.658, 9.838, 5.566], [4.358, 3.107, 6.546], [4.987, 6.878, 5.534], [2.139, 1.494, 8.644], [7.986, 2.283, 13.836], [1.559, 10.446, 6.574], [2.866, 7.697, 14.674], [0.732, 6.16, 6.306], [6.57, 6.749, 6.025], [5.265, 7.976, 9.19], [3.713, 6.039, 6.197], [9.44, 8.628, 7.861], [3.912, 6.239, 7.801], [4.624, 3.152, 10.85], [4.649, 9.455, 9.243], [4.223, 7.529, 12.401], [8.556, 4.02, 8.622], [9.779, 0.637, 7.81], [0.938, 2.569, 20.002], [4.444, 0.219, 21.023], [2.232, 6.563, 5.804], [10.411, 1.785, 10.445], [5.478, 5.309, 9.7], [2.278, 0.989, 11.198], [8.428, 3.397, 10.085], [0.685, 7.401, 11.75], [7.074, 5.351, 5.374], [8.817, 5.601, 8.945], [9.143, 2.512, 12.668], [9.993, 3.36, 6.137], [0.419, 4.749, 10.173], [3.937, 1.961, 13.052], [3.708, 4.437, 5.849], [0.664, 9.992, 9.628], [3.584, 1.677, 6.457], [1.736, 6.147, 11.88], [7.146, 3.866, 6.043], [2.939, 4.824, 9.822], [3.669, 9.373, 10.503], [8.474, 9.764, 9.902], [3.306, 8.754, 11.923], [5.812, 2.971, 5.812], [2.306, 1.186, 16.473], [0.891, 6.645, 24.534], [7.895, 6.645, 24.527], [4.394, 10.526, 23.056], [6.144, 2.69, 24.157], [7.894, 10.528, 23.058], [6.144, 4.161, 22.764], [9.646, 6.69, 22.571], [9.643, 2.69, 24.163], [6.048, 4.005, 19.738], [8.206, 2.652, 17.268], [3.575, 9.135, 16.853], [5.772, 10.233, 13.7], [6.145, 6.689, 22.571], [9.645, 4.161, 22.773], [0.847, 4.382, 18.997], [5.755, 10.517, 18.806], [2.655, 10.588, 18.94], [9.665, 1.3, 20.368], [7.894, 5.276, 23.054], [7.89, 3.838, 24.584], [4.611, 7.857, 20.416], [0.894, 5.278, 23.059], [2.723, 1.403, 20.444], [9.625, 8.523, 19.251], [5.75, 8.521, 14.568], [9.519, 6.895, 20.452], [1.119, 9.183, 19.344], [2.395, 7.638, 18.7], [9.676, 5.72, 18.777], [2.641, 1.441, 22.574], [2.643, 9.414, 22.773], [6.166, 6.1, 20.443], [0.915, 10.646, 20.93], [9.129, 5.585, 14.721], [0.892, 10.528, 23.06], [6.146, 1.438, 22.574], [5.939, 9.297, 20.404], [2.64, 6.692, 22.576], [5.47, 6.065, 18.474], [4.394, 5.277, 23.055], [0.73, 8.864, 17.254], [4.396, 6.643, 24.529], [7.855, 4.627, 17.004], [9.643, 9.412, 22.768], [4.395, 3.836, 24.582], [4.946, 0.587, 15.514], [6.145, 9.41, 22.767], [6.246, 1.927, 19.743], [7.338, 7.832, 20.235], [8.026, 5.488, 20.987], [0.893, 1.396, 24.534], [2.792, 4.917, 19.07], [2.151, 7.317, 16.649], [2.644, 2.69, 24.16], [10.202, 0.367, 18.65], [7.892, 9.087, 24.584], [0.891, 9.088, 24.585], [7.764, 0.323, 20.832], [0.816, 5.394, 20.789], [2.772, 6.621, 20.413], [2.643, 7.94, 24.161], [4.394, 9.085, 24.583], [0.894, 3.838, 24.587], [4.158, 2.336, 19.445], [7.894, 1.395, 24.533], [1.482, 1.061, 13.705], [4.393, 1.394, 24.528], [2.644, 4.163, 22.77], [9.643, 1.441, 22.577], [6.144, 7.939, 24.157], [9.643, 7.939, 24.157], [9.294, 9.535, 17.257], [1.015, 7.858, 20.811], [2.278, 3.653, 12.004], [8.79, 2.575, 15.254], [6.15, 5.811, 14.519], [5.954, 4.476, 13.713], [0.616, 2.032, 15.39], [8.014, 0.476, 17.14], [1.276, 3.638, 14.98], [4.735, 4.371, 17.998], [7.419, 0.774, 13.968], [10.285, 0.384, 15.685], [1.112, 5.588, 17.256], [4.518, 6.802, 14.413], [3.855, 3.191, 16.937], [10.089, 6.745, 14.18], [6.788, 3.291, 13.631], [0.026, 7.324, 10.254], [4.501, 4.578, 13.17], [4.024, 0.485, 17.221], [3.627, 10.03, 12.977], [9.542, 5.711, 16.589], [6.221, 2.441, 17.752], [10.213, 3.304, 17.399], [8.327, 2.419, 19.356], [0.399, 7.042, 15.464], [4.332, 5.423, 21.043], [8.568, 7.783, 16.72]]}, "run_times": ["melt and quench of 2 cells with the learned potential PET-MAD, 64 runs (172 atoms): 2,895 to 4,950 s each on 4 vCPUs (AMD EPYC, Intel Xeon).", "r²SCAN relaxation, 128 runs (172 atoms): 465 to 4,455 s each on 16 vCPUs (AMD EPYC, Intel Xeon).", "HSE06 single point, 4 runs (172 atoms): 569 to 924 s each on 16 vCPUs (AMD EPYC)."]}